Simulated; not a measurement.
{"formula": "C15H16N2O4S", "space_group": "P-1", "property": "spin–orbit splittings at the band edges", "method": {"name": "r²SCAN with spin–orbit coupling", "program": "dft", "known_error": "In our tests on 11 semiconductors with no atom heavier than tellurium, r²SCAN's split-off energies were typically 5% under the measured ones (in Carrier and Wei, arXiv:cond-mat/0403409), while its gaps are usually too narrow, and its spin splittings have had only one test against measurement (Sakano et al., arXiv:1205.3005)."}, "notes": ["The bands, and so the gap, were made self-consistent with spin–orbit coupling, with no atom moved.", "The crystal has an inversion, which with time reversal keeps every level twofold, so no band's spins are split.", "Coordinates of k are in the reciprocal axes of the conventional cell.", "The remaining notes are on the crystal's structure and ground state.", "In a crystal of molecules, the gap in r²SCAN+rVV10 was typically 35 to 45% narrower than by G₀W₀ in our tests."], "structure": {"cell": {"a": 8.862, "b": 9.368, "c": 9.834, "alpha": 69.36, "beta": 72.02, "gamma": 81.61}, "sites": [["C", "2i", 0.032, 0.3427, 0.3518], ["C", "2i", 0.0659, 0.6601, 0.7483], ["C", "2i", 0.0865, 0.6264, 0.2059], ["C", "2i", 0.1341, 0.1949, 0.3891], ["C", "2i", 0.1514, 0.4692, 0.2787], ["C", "2i", 0.1963, 0.0465, 0.2142], ["C", "2i", 0.2361, 0.2059, 0.4817], ["C", "2i", 0.2221, 0.0534, 0.0542], ["C", "2i", 0.2652, 0.348, 0.4826], ["C", "2i", 0.3008, 0.0748, 0.5703], ["C", "2i", 0.3214, 0.6813, 0.7602], ["C", "2i", 0.3226, 0.293, 0.1436], ["C", "2i", 0.3538, 0.3591, 0.5731], ["C", "2i", 0.3924, 0.0846, 0.6581], ["C", "2i", 0.4181, 0.2274, 0.6594], ["H", "2i", -0.0142, 0.6587, 0.288], ["H", "2i", 0.0462, 0.6431, 0.5434], ["H", "2i", 0.0503, 0.6286, 0.1088], ["H", "2i", 0.0606, 0.0968, 0.4507], ["H", "2i", 0.1293, 0.9871, 0.0567], ["H", "2i", 0.1781, 0.7087, 0.1689], ["H", "2i", 0.2177, 0.1693, -0.0229], ["H", "2i", 0.279, 0.9651, 0.5672], ["H", "2i", 0.2707, 0.7602, 0.8232], ["H", "2i", 0.3356, 0.5672, 0.8386], ["H", "2i", 0.3367, -0.0009, 0.0136], ["H", "2i", 0.367, 0.5105, 0.1048], ["H", "2i", 0.3714, 0.4711, 0.5729], ["H", "2i", 0.4343, 0.7195, 0.6784], ["H", "2i", 0.4433, 0.9822, 0.7258], ["H", "2i", 0.4887, 0.2364, 0.7283], ["O", "2i", 0.0124, 0.653, 0.8794], ["O", "2i", 0.1364, 0.9377, 0.3208], ["O", "2i", 0.2195, 0.6764, 0.6724], ["O", "2i", 0.2078, 0.4817, 0.3967], ["N", "2i", 0.2297, 0.1735, 0.2445], ["N", "2i", 0.2872, 0.4268, 0.1694], ["S", "2i", 0.4812, 0.2732, 0.0032]], "relaxed_in": "r²SCAN+rVV10", "starting_structure": "a measured one from the Crystallography Open Database"}, "values": {"r²SCAN_gap_without_the_coupling_eV": 3.37, "r²SCAN_gap_with_the_coupling_eV": 3.37, "valence_top_at": "zone-boundary point k = (0, 0, 0.5)", "conduction_bottom_at": "near k = (0.27, −0.08, 0.19)", "valence_spin_splitting_meV": 0, "valence_spin_splitting_coefficient_α_eV_Å": 0, "conduction_spin_splitting_meV": 0, "conduction_spin_splitting_coefficient_α_eV_Å": 0}, "ground_state": {"method": "r²SCAN+rVV10", "program": "dft", "energy_above_hull_meV_per_atom": 203, "magnetic_order": "none"}, "notes_on_the_results": {"notes": ["Without the coupling, neither edge is a threefold level that lies clear of the other bands, so no split-off energy is given."]}, "run_times": {"this_property": ["r²SCAN single point, 2 runs (76 atoms): 6 s (18 k-points) and 13 s (60 k-points) on 16 vCPUs (AMD EPYC).", "r²SCAN single point with band energies, 2 runs (76 atoms, 18 k-points): 47 s (bands at 69 k-points) and 51 s (bands at 38 k-points) on 16 vCPUs (Intel Xeon).", "r²SCAN+SOC single point with band energies (76 atoms, 18 k-points, with a search for the band edges over many further k-points): 52 s on 16 vCPUs (Intel Xeon).", "Together these used 45 vCPU-minutes."]}}